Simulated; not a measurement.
{"formula": "CoNi3Al4", "space_group": "P4/mmm", "property": "altermagnetism and spin splitting", "method": {"name": "r²SCAN", "program": "dft", "known_error": "Its classing of a given order agreed with a second analysis for all 137 antiferromagnets in our tests, so it is as sure as the calculated order and structure."}, "notes": ["The remaining notes are on the crystal's structure and ground state.", "r²SCAN puts the magnetic metals Cr, Fe and Co too low in energy beside many of their compounds, so one that has been made can seem unstable, most of all where that element is among its competing phases.", "r²SCAN can give a metal moments that are too large, or that the real one lacks, and can choose the wrong order."], "structure": {"cell": {"a": 2.86, "c": 11.409}, "sites": [["Co", "1a", 0, 0, 0], ["Ni", "1b", 0, 0, 0.5], ["Ni", "2g", 0, 0, 0.2482], ["Al", "2h", 0.5, 0.5, 0.1216], ["Al", "2h", 0.5, 0.5, 0.3744]], "relaxed_in": "r²SCAN", "starting_structure": "a calculated one from the Alexandria database"}, "values": {"is_altermagnet": false, "largest_spin_moment_within_a_sphere_μB": 0.71}, "ground_state": {"method": "r²SCAN", "program": "dft", "energy_above_hull_meV_per_atom": 6, "magnetic_order": "antiferromagnetic"}, "notes_on_the_results": {"notes": ["In the calculated order, spins are parallel out to 10.31 Å, and opposed in all of the Co–Co pairs at 11.41 Å and in none at 11.44 Å. The real crystal's pattern can be another.", "It isn't an altermagnet, since a translation takes one spin's atoms to the other's, which makes the two spins' bands the same at every k-point. None of the orders that were searched is one."]}}